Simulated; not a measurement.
{"formula": "YAuGe", "space_group": "P6_3mc", "property": "electron–phonon coupling and superconductivity", "method": {"name": "An attempt at harmonic phonons and their coupling to the electrons by linear response in r²SCAN, without spin–orbit coupling, and then at the isotropic Eliashberg equations, with an assumed μ* of 0.13, the conventional value (arXiv:cond-mat/9604124), which we take at the phonons' root mean square energy", "program": "dft"}, "notes": ["The DFT code relaxed the crystal again in r²SCAN, where its volume is the same. Linear response gave its harmonic phonons and their coupling to the electrons, on a mesh that stands for a supercell 13 Å wide. The electrons' smearing of 0.4 eV, with which the phonons were calculated, can hide a weak charge-density wave. For the sums over the Fermi surface, the phonons and their coupling were interpolated onto a much denser mesh.", "Spin–orbit coupling is left out, which may matter with Au."], "caution": "Some of these results are doubtful; see the notes after them.", "structure": {"cell": {"a": 4.422, "c": 7.414}, "sites": [["Y", "2a", 0, 0, 0], ["Au", "2b", "1/3", "2/3", 0.2163], ["Ge", "2b", "1/3", "2/3", 0.7914]], "relaxed_in": "r²SCAN", "starting_structure": "a measured one from the Crystallography Open Database"}, "values": {"electron_phonon_coupling_lambda": null, "superconducting_temperature_K": null}, "measured": ["The measured Sommerfeld coefficient is 0.659 mJ/K² per mole of formula units, down to 0.5 K, from the heat capacity, on a single crystal (Kurumaji et al., arXiv:2501.08973, 2025).", "A measured coefficient includes the enhancement of the electrons' mass by phonons and by spin fluctuations."], "ground_state": {"method": "r²SCAN", "program": "dft", "energy_above_hull_meV_per_atom": 0, "magnetic_order": "none"}, "notes_on_the_results": {"notes": ["No value is given. It is a semimetal or a poor metal, with a plasma energy of 1.1 eV in r²SCAN, whose few carriers depend too much on the functional and the mesh.", "The run's numbers follow all the same. They may be far off.", "Coupling: λ = 0.79, with 0.22 states per eV per atom at r²SCAN's Fermi level. The phonons that couple have a logarithmic mean of 7.7 meV and a root mean square of 11.1 meV, so λ⟨ω²⟩ = 97 meV². That product goes inversely as the mass of the atoms that move, so it weighs light atoms most, and compares the strength of scattering only between crystals of like masses. The highest phonon is 27.3 meV.", "Phonons under 8.6 meV give half of λ. By wavevector, the 12% of the zone that couples most strongly gives half. The three lowest of the 18 branches give 46%. By the atoms that move, Y gives 0.19, Au gives 0.44 and Ge gives 0.16.", "Transition: the isotropic Eliashberg equations give 3.0 K with an assumed repulsion of μ* = 0.13 at the phonons' root mean square energy, 3.8 K with 0.10 and 2.2 K with 0.16. McMillan's formula gives 3.3 K, and Allen and Dynes's 3.4 K.", "The anisotropic equations, which let the gap vary over the Fermi surface as it can in a clean crystal, and follow the density of states away from the Fermi level, give 3.1 K. At a quarter of that temperature, the middle 90% of the states at the Fermi level have gaps of 0.37 to 0.55 meV, a spread of 37% of their mean.", "The coupling makes the electrons 1 + λ = 1.79 times as heavy, and with that their heat capacity over the temperature is γ = 2.83 mJ/(mol K²) per formula unit. The bands alone give a plasma energy of E = 1.1 eV and a Fermi speed of v = 0.21 × 10⁶ m/s, in the mean over directions. Without defects, the London penetration depth is then ħc√(1 + λ)/E = 233 nm. Mitrović's fit gives a superconducting gap of Δ = 0.466 meV for the isotropic transition, and so a coherence length of ħv/(πΔ(1 + λ)) = 53.9 nm.", "With an eighth of the points on the mesh for the Fermi surface, λ comes out within 1%, and the transition within 0.1 K. The density of states on the mesh for the Fermi surface is 59% above the converged one, so λ is probably about as much too high. The figure that is given for the states at the Fermi level is the converged one, and not the mesh's. The phonons' own mesh wasn't refined. At q = (0.5, 0, 0) and q = (0.5, 0, 0.5) in the reciprocal axes of the cell that is given, where a distortion would double the primitive cell, the phonons are merely interpolated, so an instability there could be missed.", "The remaining notes are on the crystal's structure and ground state.", "Learned potentials relaxed some other structures of this formula and put them higher, and DFT didn't calculate them, so one may still be lower.", "Spin–orbit coupling takes the ground state's density of states at the Fermi level from 0.13 to 0.10 per eV per atom."], "on_the_method": {"known_error": "In our tests on 39 superconductors it gave 0.3 to 5.5 times the measured transition temperature, and typically 1.3 times, on 20 its λ was typically 1.5 times the value inferred from experiment, and a few metals that hardly superconduct, or don't, got transitions of up to 12 K. Those runs had passed the checks that this one failed."}}, "run_times": {"this_property": ["r²SCAN single point, 2 runs (6 atoms): 6 s (75 k-points) and 13 s (847 k-points) on 4 vCPUs (AMD EPYC).", "r²SCAN relaxation (6 atoms, 405 k-points, 2 steps): 12 s on 4 vCPUs (AMD EPYC).", "r²SCAN DFPT electron–phonon coupling with its ground state, Boltzmann resistivity and Eliashberg equations (6 atoms, 486 k-points, 18-point q-mesh, 3,888-point fine k- and q-mesh): 11 min on 60 vCPUs (Intel Xeon).", "Together these used 11 vCPU-hours."]}}